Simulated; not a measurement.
{"formula": "HgBHS", "space_group": "R3m", "property": "effective masses", "method": {"name": "r²SCAN+rVV10 without spin–orbit coupling or phonons, as the bare bands' conductivity masses, averaged over each edge's carriers at 300 K", "program": "The DFT code and BoltzTraP2 26.3.1", "known_error": "Our tests don't cover masses that fail their checks, or that are from a gap under 0.1 eV."}, "notes": ["Values are capped at 50 mₑ. A heavier mass is only rough, and the interpolation's noise can make it far too light."], "caution": "Some of these results are doubtful; see the notes after them.", "structure": {"cell": {"a": 3.079, "c": 23.157}, "sites": [["Hg", "3a", 0, 0, 0], ["B", "3a", 0, 0, 0.4923], ["H", "3a", 0, 0, 0.4406], ["S", "3a", 0, 0, 0.1932]], "relaxed_in": "r²SCAN+rVV10", "starting_structure": "a calculated one from the Open Quantum Materials Database"}, "values": {"electron_mass_mₑ": null, "hole_mass_mₑ": null}, "ground_state": {"method": "r²SCAN+rVV10", "program": "dft", "energy_above_hull_meV_per_atom": 74, "magnetic_order": "none"}, "notes_on_the_results": {"notes": ["Carrier masses, by BoltzTraP2 on the DFT code's bands in r²SCAN+rVV10 without spin–orbit coupling, whose gap is 0.06 eV. They are averaged over the carriers in all of a band edge's valleys at 300 K, with one relaxation time. Below, k is in the reciprocal axes of the conventional cell. The figures in these notes are only a guide, and aren't given as values.", "Electrons, whose edge lies at the zone-boundary point k = (0, 0.5, 1): 0.040 mₑ in the ab plane and 2.70 along c, with a harmonic mean of 0.059. Their density-of-states mass, with all bands and valleys, is 0.84 mₑ. At the edge's own wavevector, the next band lies 0.96 eV higher. Among the states within 0.1 eV of the edge, that vertical distance falls to about 0.85 eV.", "Holes, whose edge lies at a point near k = (0.33, 0.33, 0.1): 0.32 mₑ in the ab plane and 370 along c, with a harmonic mean of 0.48. Their density-of-states mass, with all bands and valleys, is 2.48 mₑ. At the edge's own wavevector, the next band lies 4.76 eV lower. Among the states within 0.1 eV of the edge, that vertical distance falls to about 4.62 eV.", "The interpolation failed our checks on a uniform k-mesh of 1,024 points, so these masses are from one of 2,700, with any finer points near the band edges.", "With a gap under 0.1 eV the masses are unsure, since a slight error in the levels could close it, or change a light mass greatly.", "A check of the slopes at some points suggests that the interpolation makes the electrons about 8% too heavy.", "The remaining notes are on the crystal's structure and ground state.", "In r²SCAN+rVV10, a gap as narrow as this crystal's is often half the real one, or less.", "Spin–orbit coupling takes the ground state's density of states at the Fermi level from 0.00 to 0.02 per eV per atom."]}, "run_times": {"this_property": ["r²SCAN+rVV10 single point with band energies, 11 runs (4 atoms, 432 k-points): from 7 s (bands at 1 k-point) to 13 s (bands at 432 k-points) on 4 vCPUs, summing to 1.8 min.", "r²SCAN+rVV10 single point with band energies (4 atoms, 432 k-points, bands at 761 k-points): 6 s on 16 vCPUs (Intel Xeon).", "BoltzTraP2, band interpolation and Boltzmann transport (4 atoms, 2 bands, 549 irreducible k-points): 8 s on 4 vCPUs (AMD EPYC).", "BoltzTraP2, band interpolation and Boltzmann transport (4 atoms, 2 bands, 1,409 irreducible k-points): 32 s on 32 vCPUs (AMD EPYC).", "Together these used 26 vCPU-minutes."]}}